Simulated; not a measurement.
{"formula": "Pb2CuO(PO4)(SO4)", "space_group": "P2_1/m", "property": "point defect", "of": {"defect": "O vacancy", "site": ["O", "2e", 0.1126, 0.25, 0.5826]}, "method": {"name": "HSE06 supercell at one k-point, with the atoms held where r²SCAN left them after a search in PBEsol, and corrected for its size", "program": "VASP 6.6.1, with our DFT code for the band gap and the permittivities, and pydefect 0.10.1 for the correction", "known_error": "Seven anion vacancies' levels were 0.5 eV from measured ones on average."}, "notes": ["The remaining notes are on the crystal's structure and ground state.", "r²SCAN binds monovalent Cu in oxides too weakly against divalent Cu and the metal, by about 0.1 eV for each Cu atom in our test against measurement. So it makes Cu₂O unstable against CuO and Cu, though the real one is stable.", "r²SCAN puts Cu's and Ag's filled d levels too high, so such a compound's gap is typically 0.8 to 1.5 eV too narrow, and can close."], "caution": "Some of these results are doubtful; see the notes after them.", "values": {"host_band_gap_eV": 2.35, "stable_charges": [2, 1, 0], "further_charges_may_be_stable": true, "transition_levels": [{"charges": "+2/+1", "above_valence_band_eV": 1.34, "below_conduction_band_eV": 1.01}, {"charges": "+1/0", "above_valence_band_eV": null, "below_conduction_band_eV": null}]}, "structure": {"cell": {"a": 8.331, "b": 5.616, "c": 8.432, "beta": 111.32}, "sites": [["Pb", "2e", 0.2702, 0.25, 0.3775], ["Pb", "2e", 0.7079, 0.25, 0.239], ["Cu", "2a", 0, 0, 0], ["P", "2e", 0.9839, 0.25, 0.6704], ["S", "2e", 0.5489, 0.25, 0.8117], ["O", "2e", 0.1126, 0.25, 0.5826], ["O", "2e", 0.1421, 0.25, 0.0716], ["O", "2e", 0.4493, 0.25, 0.9242], ["O", "2e", 0.7353, 0.25, 0.9111], ["O", "2e", 0.7948, 0.25, 0.5505], ["O", "4f", 0.0145, 0.0197, 0.7841], ["O", "4f", 0.4979, 0.5344, 0.3013]], "relaxed_in": "r²SCAN", "starting_structure": "a calculated one from the Materials Project"}, "ground_state": {"method": "r²SCAN", "program": "our DFT code", "energy_above_hull_meV_per_atom": 29, "magnetic_order": "none"}, "notes_on_the_results": {"notes": ["Charges from +2 to 0 were calculated, in a supercell of 56 atoms whose images lie 9.5 Å apart. There, at one mean-value k-point, away from Γ, VASP relaxed eight defect structures with PBEsol, and then, with r²SCAN, the best at each charge that the defect held. A relaxation stops, often at its first step in the second functional, once it is predicted to gain under 4 meV more in the first or 8 meV in the second, and that gain is counted. One that runs out of steps may have up to 50 meV left. The size correction (after Kumagai and Oba) uses a static permittivity taken as 17 to 88 by axis. In our DFT code's perturbation theory with r²SCAN a polar vibration is too near zero in frequency to fix the permittivity, and that vibration is taken as real and very soft. Of two sites it is on the one that is lowest at a charge of +2, by 0.30 eV in PBEsol. Its other charges were started only there, and on another site its levels may differ. Of the seven sites that O has, only three were calculated.", "VASP then ran HSE06 on two of the defect's structures and on the perfect cell, with the atoms held. Those are the states that were stable in r²SCAN or might become so, and the hybrid hasn't tested any other charge. The valence-band top is the perfect cell's highest level, moved by r²SCAN's step from its k-point to the true top, and the gap of 2.3 eV is HSE06's by our DFT code. These values leave out spin–orbit coupling, which hardly changes the ground state's gap.", "As the Fermi level rises through the gap, the defect's charge goes from +2 to +1, then 0. (+2/+1) lies 1.34 eV above the valence-band top and 1.01 eV below the conduction-band bottom. (+1/0) isn't settled: at a charge of 0, a further electron may well be held like the one before it, but this method can't show by how much. It isn't known whether the defect can turn negative.", "Counting from the valence-band top, the study from r²SCAN's energies, in the same gap, has (+2/+1) at 1.52 eV; (+1/0) not settled. That study's energy at a charge of +1 isn't plain r²SCAN's, whose self-interaction tends to spread a carrier. The trapped electron's energy is taken from its orbital, as calculated in the same structure without that carrier. Not all of that study's levels are settled.", "At a charge of +2, its nearest P (at first 1.51 Å away) moves about 0.9 Å outwards. At a charge of +1, with one unpaired electron and 70% of the atoms' spin on two Cu, its nearest P (at first 1.51 Å away) moves about 0.8 Å outwards.", "At a charge of +1, HSE06 leaves a force of 0.7 eV/Å, net of any in the perfect cell, on an atom, so that state might gain up to some tenths of an eV by relaxing. With self-interaction taken out, the study in r²SCAN traps an electron 0.82 eV from the conduction-band bottom, at a charge of +1. Methods can differ by half an eV or more on such a carrier, even on one structure.", "It didn't settle on every site, so a lower one may have been missed. Not every starting structure settled in the search for a distortion that traps an electron at a charge of +2, so a lower state at a charge of +1 may have been missed."]}, "run_times": {"this_property": ["Our DFT code, r²SCAN single point (28 atoms, 32 k-points): 11 s on 4 vCPUs (AMD EPYC).", "Our DFT code, r²SCAN single point (28 atoms, 120 k-points): 7 s on 16 vCPUs (AMD EPYC).", "Our DFT code, HSE06 single point with band energies (28 atoms, 48 k-points, bands at 3 k-points): 4.6 min on 16 vCPUs (AMD EPYC).", "Our DFT code, r²SCAN single point with band energies (28 atoms, 48 k-points, bands at 4 k-points): 6 s on 16 vCPUs (AMD EPYC).", "Our DFT code, r²SCAN DFPT Γ-point phonons, permittivity and Born charges with their ground state (28 atoms, 72 k-points, further k-points of its own for the field's response): 2.3 min on 16 vCPUs (AMD EPYC).", "Our DFT code, r²SCAN DFPT Γ-point phonons with their ground state (28 atoms, 252 k-points): 22 min on 16 vCPUs (Intel Xeon).", "pydefect, finite-size charge corrections, 18 runs: 2 to 4 s each on 4 vCPUs, summing to 47 s.", "Its runs, timed or not, include those on the perfect crystal, and the semilocal search for the defect's structures."]}}